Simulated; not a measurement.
{"formula": "LuNi4Au", "space_group": "F-43m", "property": "surface energy and work function", "of": {"face": "(1 1 0)", "terminations": ["2 Ni, with LuNi2Au at 1.21 Å beneath it as cut", "LuNi2Au, with 2 Ni at 1.21 Å beneath it as cut"]}, "method": {"name": "r²SCAN on a slab", "program": "dft", "known_error": "In our r²SCAN tests on four faces of Fe and Ni, work functions were 0.25 to 1.0 eV too low, and Fe's mean surface energy matched measurement; other magnets' are untested."}, "notes": ["The slab was started in the crystal's magnetic order, and no other was tried at the face.", "The surface stress is rough: in our test on one face of a metal, it went from 0.8 to 1.9 N/m with the mesh and the thickness.", "The moments are sizes, for each element's outermost atoms, however deep those lie. Each is within a sphere whose radius is about 0.4 of its atom's shortest bond, so a change in that bond at the face changes the value by that alone.", "The cut breaks 21.1 Lu–Ni (2.84 Å), 21.1 Ni–Au (2.84 Å), 18.1 Ni–Ni (2.41 to 2.44 Å) and 6.0 Lu–Au (2.97 Å) bonds per nm², for the two new faces together.", "The slab's two sides differ, so its energy and stress are their means, and any pair of numbers is in the order of the terminations.", "The slab is bare and stoichiometric. A learned potential (PET-OMat) chose its cut and starting positions, from which r²SCAN relaxed it, with its middle held. A reconstruction may have been missed, and no other thickness was tried.", "The values leave out spin–orbit coupling."], "caution": "The crystal's structure or ground state is in some doubt; see the notes after the results.", "values": {"mean_surface_energy_J_per_m2": 1.99, "work_function_eV": [4.12, 3.94], "mean_tensile_surface_stress_averaged_over_directions_N_per_m": 1.7, "outer_atoms_move_out_from_slab_middle_A": [{"Ni": -0.15}, {"Lu": -0.06, "Ni": -0.09, "Au": -0.17}], "moment_within_spheres_of_topmost_atoms_μB": [{"Ni": 0.61}, {"Ni": 0.66}], "their_moment_within_spheres_in_the_crystal_μB": [{"Ni": 0.39}, {"Ni": 0.39}]}, "structure": {"cell": {"a": 6.855}, "sites": [["Lu", "4a", 0, 0, 0], ["Ni", "16e", 0.6242, 0.6242, 0.6242], ["Au", "4c", 0.25, 0.25, 0.25]], "relaxed_in": "r²SCAN", "starting_structure": "a calculated one from the Materials Project", "slab": {"atoms": 30, "thickness_A": 12.1, "surface_cell": {"a": 4.85, "b": 6.86, "gamma": 90.0}}}, "ground_state": {"method": "r²SCAN", "program": "dft", "energy_above_hull_meV_per_atom": 4, "magnetic_order": "ferromagnetic"}, "notes_on_the_results": {"notes": ["Another cut of this face gives 2.03 J/m².", "The remaining notes are on the crystal's structure and ground state.", "DFT often gives a metal weak moments that the real one lacks, so this one's may not be real."]}, "run_times": {"this_property": ["The learned potential PET-OMat, first guess at the structure, which DFT may not use (6 atoms): 9 s on 4 vCPUs (Intel Xeon).", "The learned potential PET-OMat, screening and relaxations of candidate slabs, 3 runs (at most 96 atoms): from 52 s (1 face) to 1.7 min (7 faces) on 16 vCPUs, summing to 3.5 min.", "r²SCAN relaxation in a fixed cell, 5 runs (spin-polarised, cell with vacuum): from 37 s (18 atoms, 64 k-points, 4 steps) to 2.4 min (30 atoms, 48 k-points, 4 steps) on 16 vCPUs (AMD EPYC), summing to 8.4 min.", "r²SCAN single point, 7 runs (spin-polarised): from 36 s (18 atoms, 144 k-points, cell with vacuum) to 3.4 min (30 atoms, 96 k-points, cell with vacuum) on 16 vCPUs (AMD EPYC), summing to 15 min.", "r²SCAN single point, 2 runs (6 atoms, spin-polarised): 2.0 min (2,736 k-points) and 2.2 min (2,448 k-points) on 4 vCPUs (AMD EPYC).", "Together these used 7.6 vCPU-hours.", "These runs were for 5 cuts of its faces together."]}}